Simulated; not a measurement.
{"formula": "FeAsSe", "space_group": "P2_1/c", "property": "Seebeck coefficient against doping and temperature", "of": {"carriers": "holes"}, "method": {"name": "Boltzmann equation at a constant relaxation time, on r²SCAN's bands with spin–orbit coupling", "program": "The DFT code and BoltzTraP2 26.3.1", "known_error": "In our tests on 18 doped crystals with gaps under 1 eV in r²SCAN, it missed 76 measured coefficients by 24 μV/K in the median, and nine in ten by under 100."}, "notes": ["BoltzTraP2 interpolated the bands from 317 k-points that symmetry leaves distinct, and misses further points near the edges by about 1 meV.", "Each mass is that of one parabolic band with as many holes and the same conductivity or Seebeck coefficient. Those are of the holes alone, and count the undoped crystal's own among them.", "The values without an axis are for grains of all orientations side by side. In so low a symmetry the axes are the conductivity's principal ones, which are found anew at each doping and temperature.", "While one sign of carrier conducts, the coefficient depends on how the relaxation time changes with energy, and not on its length. The second set of values has scattering in proportion to the density of states, which in doped crystals missed measurements by more, nearly always falling short, and sometimes had the wrong sign.", "Doping only moves the Fermi level in the static crystal's bands, which is crude at 10²¹ per cm³. Phonon drag and polarons are left out, and whether the crystal can be so doped or so heated isn't calculated."], "caution": "Some of these results are doubtful; see the notes after them.", "values": {"net_doping_per_cm3": [1e+18, 1e+19, 1e+20, 1e+21], "seebeck_coefficient_microvolt_per_K": {"300 K": [668, 471, 278, 132], "600 K": [82, 489, 383, 198], "900 K": [-84, -28, 296, 233]}, "seebeck_coefficient_with_scattering_by_density_of_states_microvolt_per_K": {"300 K": [601, 403, 208, 46], "600 K": [-52, 381, 300, 119], "900 K": [-157, -115, 196, 168]}, "seebeck_coefficient_by_axis_microvolt_per_K": {"best conducting": {"300 K": [646, 448, 255, 106], "600 K": [60, 463, 404, 217], "900 K": [-129, -76, 350, 246]}, "second": {"300 K": [680, 483, 292, 154], "600 K": [203, 532, 356, 174], "900 K": [37, 94, 262, 217]}, "third": {"300 K": [707, 508, 312, 140], "600 K": [-46, 461, 392, 200], "900 K": [-171, -119, 252, 232]}}, "conductivity_over_relaxation_time_1e18_per_ohm_m_s": {"300 K": [0.01, 0.1, 1.0, 8.9], "600 K": [0.043, 0.088, 0.77, 7.0], "900 K": [0.48, 0.47, 0.72, 5.4]}, "conductivity_over_relaxation_time_by_axis_1e18_per_ohm_m_s": {"best conducting": {"300 K": [0.015, 0.15, 1.4, 10], "600 K": [0.05, 0.1, 0.91, 8.8], "900 K": [0.54, 0.53, 0.89, 7.1]}, "second": {"300 K": [0.01, 0.1, 1.0, 10], "600 K": [0.045, 0.1, 0.88, 7.4], "900 K": [0.49, 0.5, 0.76, 5.4]}, "third": {"300 K": [0.0055, 0.055, 0.57, 6.2], "600 K": [0.034, 0.059, 0.5, 4.7], "900 K": [0.4, 0.38, 0.51, 3.6]}}, "undoped_seebeck_coefficient_microvolt_per_K": {"300 K": 52, "600 K": -33, "900 K": -90}, "undoped_seebeck_coefficient_with_scattering_by_density_of_states_microvolt_per_K": {"300 K": -174, "600 K": -147, "900 K": -161}, "undoped_seebeck_coefficient_by_axis_microvolt_per_K": {"best conducting": {"300 K": 172, "600 K": -52, "900 K": -135}, "second": {"300 K": 174, "600 K": 92, "900 K": 31}, "third": {"300 K": -291, "600 K": -157, "900 K": -176}}, "undoped_conductivity_over_relaxation_time_1e18_per_ohm_m_s": {"300 K": 6.5e-05, "600 K": 0.043, "900 K": 0.48}, "undoped_conductivity_over_relaxation_time_by_axis_1e18_per_ohm_m_s": {"best conducting": {"300 K": 8.5e-05, "600 K": 0.05, "900 K": 0.55}, "second": {"300 K": 6e-05, "600 K": 0.043, "900 K": 0.49}, "third": {"300 K": 5.1e-05, "600 K": 0.035, "900 K": 0.4}}, "undoped_carriers_of_each_sign_per_cm3": {"300 K": 3200000000000000.0, "600 K": 2.6e+18, "900 K": 3.4e+19}, "fermi_level_below_the_valence_band_top_eV": {"300 K": [-0.14, -0.08, -0.02, 0.07], "600 K": [-0.28, -0.22, -0.1, 0.03], "900 K": [-0.3, -0.29, -0.21, -0.03]}, "conductivity_mass_in_electron_masses": {"300 K": [2.7, 2.7, 2.8, 3.2], "600 K": [3.6, 3.6, 3.7, 4.0], "900 K": [4.9, 4.9, 4.9, 5.3]}, "seebeck_mass_in_electron_masses": {"300 K": [3.9, 3.9, 4.0, 5.1], "600 K": [4.6, 4.6, 4.6, 4.7], "900 K": [4.4, 4.4, 4.4, 4.3]}, "highest_power_factor_over_relaxation_time_1e10_W_per_m_K2_s": {"300 K": 15, "600 K": 27, "900 K": 29}, "doping_at_that_power_factor_per_cm3": {"300 K": 1e+21, "600 K": 1e+21, "900 K": 1e+21}, "seebeck_coefficient_at_that_power_factor_microvolt_per_K": {"300 K": 132, "600 K": 198, "900 K": 233}, "gap_of_these_bands_eV": 0.56}, "structure": {"cell": {"a": 5.897, "b": 5.838, "c": 5.937, "beta": 112.9}, "sites": [["Fe", "4e", 0.2242, 0.0002, 0.2091], ["As", "4e", 0.3571, 0.6362, 0.123], ["Se", "4e", 0.1558, 0.1313, 0.8218]], "relaxed_in": "r²SCAN", "starting_structure": "a calculated one from the Materials Project"}, "ground_state": {"method": "r²SCAN", "program": "dft", "energy_above_hull_meV_per_atom": 82, "magnetic_order": "none"}, "notes_on_the_results": {"notes": ["The undoped crystal's own electrons and holes change the coefficient by 10 μV/K or more up to 10¹⁹ per cm³ at 600 K and up to 10²⁰ at 900 K, and the second set's often at heavier doping and lower temperature too. Those values, of which some even have their sign reversed, hang on the gap, and on giving electrons and holes the same relaxation time. r²SCAN usually makes a gap too narrow.", "The bands have a gap of 0.56 eV, against a gap of 0.56 eV without spin–orbit coupling.", "Within 0.3 eV of their top, the valence bands have maxima at the zone-boundary point k = (0.5, 0, 0) (one valley), at the zone-boundary point k = (0, 0.5, 0.5) (one valley, shared by 2 bands, 0.09 eV lower), at the zone-boundary point k = (0.5, 0, 0) (one valley, 0.17 eV lower), at a point near k = (0.1, 0, −0.01) (one valley, 0.22 eV lower) and further off at other points. Here k is in the reciprocal axes of the conventional cell. Valleys with a barrier of under 15 meV between them count as one.", "The undoped values hang on the gap, and the coefficient above all on the assumption that electrons and holes have the same relaxation time. At 300 K the two sets disagree even in its sign, so the bands alone don't settle it. At 300 K they hold only for a perfect crystal, since a real one's defects can outnumber so few carriers. At 300 K the coefficient can be tens of μV/K off, since the sums count no state over 18 kT from the Fermi level.", "The highest power factor is sought among the dopings of 10¹⁷ to 10²¹ per cm³ that give the coefficient the carriers' own sign, and leave the Fermi level within 0.5 eV of the gap. At 300, 600 and 900 K it is still rising at one of those limits.", "The remaining notes are on the crystal's structure and ground state.", "At its size, the gap in r²SCAN is typically 20 to 40% too narrow, by our tests, and can be under half the real one."]}, "run_times": {"this_property": ["r²SCAN+SOC single point with band energies, 3 runs (12 atoms, 96 k-points): from 45 s (bands at 65 k-points) to 58 s (bands at 146 k-points) on 16 vCPUs (Intel Xeon), summing to 2.6 min.", "BoltzTraP2, band interpolation and Boltzmann transport (12 atoms, 18 bands, 317 irreducible k-points): 6 s on 4 vCPUs (AMD EPYC).", "BoltzTraP2, band interpolation and search for valleys (12 atoms, 18 bands, 317 irreducible k-points): 2 s on 4 vCPUs (AMD EPYC).", "Together these used 43 vCPU-minutes."]}}